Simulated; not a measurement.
{"formula": "LiTlInF6", "space_group": "P312", "property": "relaxed structure and formation energy", "method": {"name": "r²SCAN", "program": "our DFT code", "known_error": "On oxides and halides in our tests, it missed measured formation enthalpies by 0.07 eV per atom and volumes by 1% on average. Its competing phases and elements may have used any of our builds. Put on one zero, their energies agreed within 0.13 meV per atom in nine of ten, but about one magnetic run in fifty ended in another state."}, "notes": ["A learned potential took the relaxation's first steps, and DFT finished it. No distortion of lower symmetry was looked for, except any that an order of spins or orbitals brings, so the crystal may be unstable against one.", "The values with spin–orbit coupling rest on a further run, with no atom moved and the spins started along c. All the others leave it out. In our tests on six compounds, our DFT code and VASP differed by 0.01 eV per atom on average in the coupling's effect on the formation energy.", "The hull is built from a list of measured and predicted phases of these elements, in the same method. Most of those were relaxed by a learned potential and then loosely by DFT, which in a few left the potential's cell as it was.", "Without spin–orbit coupling, which lowers free atoms of Tl, Pb, Bi and Po, the cohesive energy is too high.", "The formation energy is relative to bcc Li, hcp Tl, tetragonal In and F₂ molecules.", "Our list of phases has no other structure of this formula, so none was compared.", "Its gap is called direct or indirect in the zone of the magnetic cell, which is twice as large as the crystal's primitive cell and folds its bands.", "r²SCAN can choose the wrong magnetic order, or give one to a crystal that really has none."], "caution": "Some of these results are doubtful; see the notes after them.", "values": {"formation_energy_eV_per_atom": -2.541, "energy_above_hull_meV_per_atom": 104, "cohesive_energy_eV_per_atom": 3.8, "band_gap_eV": 0.14, "gap_is_direct": false, "least_direct_gap_eV": 0.64, "density_g_per_cm3": 5.73, "volume_Å3_per_atom": 14.18, "magnetic_order": "antiferromagnetic", "kind_of_order_is_decided_in_this_method": true, "net_moment_μB_per_formula_unit": 0.0, "formation_energy_with_spin_orbit_eV_per_atom": -2.521, "band_gap_with_spin_orbit_eV": 0.14, "dimensions_of_bonding": 3, "is_polar": false, "nearest_neighbours_Å": {"Li–F": 2.04, "In–F": 2.08, "Tl–F": 2.4}, "neighbours": {"Li": "6 F at 2.04 Å [LiF₆ octahedron, angles 83 to 93°]", "Tl": "6 F at 2.40 Å [TlF₆ octahedron]", "In": "6 F at 2.08 Å [InF₆ octahedron, angles 81 to 94°]", "F": "1 Li at 2.04 Å, 1 In at 2.08 Å and 1 Tl at 2.40 Å"}, "shortest_distances_of_other_pairs_Å": {"Li–In": 3.11}, "lowest_mixture_of_other_formulas": [{"formula": "TlInF4", "space_group": "C2/c", "share_of_atoms": 0.333, "formation_energy_eV_per_atom": -2.555, "structure_is_by_analogy": true}, {"formula": "LiTlF4", "space_group": "I4_1/a", "share_of_atoms": 0.333, "formation_energy_eV_per_atom": -2.429, "structure_is_from": "OQMD"}, {"formula": "LiInF4", "space_group": "I4_1/a", "share_of_atoms": 0.333, "formation_energy_eV_per_atom": -2.953, "structure_is_from": "our own calculations"}], "energy_above_that_mixture_meV_per_atom": 104}, "structure": {"cell": {"a": 5.379, "c": 5.093}, "sites": [["Li", "1a", 0, 0, 0], ["Tl", "1d", "1/3", "2/3", 0.5], ["In", "1e", "2/3", "1/3", 0], ["F", "6l", 0.3269, 0.0234, 0.2203]], "relaxed_in": "r²SCAN", "before_relaxation": {"source": "a calculated one from the Alexandria database", "space_group": "P312", "cell": {"a": 5.496, "c": 5.14}, "sites": [["Li", "1a", 0, 0, 0], ["Tl", "1d", "1/3", "2/3", 0.5], ["In", "1e", "2/3", "1/3", 0], ["F", "6l", 0.3296, 0.0227, 0.2203]]}}, "notes_on_the_results": {"notes": ["Through its 6 F, Li shares edges with 3 In, and corners with 6 Tl. Through its 6 F, Tl shares corners with 6 Li and 6 In. Through its 6 F, In shares edges with 3 Li, and corners with 6 Tl.", "In r²SCAN, a gap as narrow as this crystal's is often half the real one, or less.", "By the formula's charges, its Tl has a partly filled s shell, so in the real crystal those ions may split into two valences, and have no moments. In our tests the lowest forms of BaBiO₃, SrBiO₃ and BiO₂ had two Bi sites and no moments."]}, "run_times": {"relaxation_and_ground_state": ["The learned potential PET-MAD, first guess at the structure, which DFT may not use (9 atoms): 11 s on 4 vCPUs (Intel Xeon).", "Our DFT code, r²SCAN single point, 5 runs: from 8 s (9 atoms, 150 k-points, light settings) to 16 s (18 atoms, 75 k-points, spin-polarised, light settings) on 4 vCPUs (Intel Xeon), summing to 57 s.", "Our DFT code, r²SCAN single point, 5 runs (spin-polarised): from 10 s (18 atoms, 96 k-points, light settings) to 49 s (18 atoms, 500 k-points) on 16 vCPUs (Intel Xeon), summing to 1.9 min.", "Our DFT code, r²SCAN relaxation (9 atoms, 392 k-points, spin-polarised, 5 steps): 16 s on 16 vCPUs (Intel Xeon).", "Our DFT code, r²SCAN single point with band energies, 4 runs (18 atoms, spin-polarised): from 11 s (45 k-points, bands at 11 k-points) to 3.8 min (500 k-points, bands at 174 k-points) on 16 vCPUs (Intel Xeon), summing to 6.1 min.", "Our DFT code, r²SCAN+SOC single point with band energies (18 atoms, 45 k-points, bands at 11 k-points): 29 s on 16 vCPUs (Intel Xeon).", "Together these used 2.4 vCPU-hours."]}}